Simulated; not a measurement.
{"formula": "In2GeSe", "space_group": "I-42d", "property": "point defect", "of": {"defect": "Ge on Se's site"}, "method": {"name": "HSE06 supercell at one k-point, with the atoms held where r²SCAN+rVV10 left them after a search in PBEsol, and corrected for its size", "program": "VASP 6.6.1, with our DFT code for the band gap and the permittivities, and pydefect 0.10.1 for the correction", "known_error": "This sort of defect wasn't checked systematically, but donors' levels deeper than 0.1 eV were 0.3 eV from measured ones on average, and anion vacancies' 0.5 eV."}, "notes": ["Only the nearest neighbours are listed, so longer bonds may be left out."], "caution": "Some of these results are doubtful; see the notes after them.", "values": {"host_band_gap_eV": 0.49, "further_charges_may_be_stable": true}, "structure": {"cell": {"a": 6.122, "c": 12.458}, "sites": [["In", "8d", 0.2283, 0.25, 0.125], ["Ge", "4a", 0, 0, 0], ["Se", "4b", 0, 0, 0.5]], "relaxed_in": "r²SCAN+rVV10", "starting_structure": "a calculated one from the Alexandria database"}, "ground_state": {"method": "r²SCAN+rVV10", "program": "our DFT code", "energy_above_hull_meV_per_atom": 15, "magnetic_order": "none"}, "notes_on_the_results": {"notes": ["Charges from +2 to −2 were calculated, in a supercell of 48 atoms whose images lie 11.5 Å apart. There, at one mean-value k-point, away from Γ, VASP relaxed 17 defect structures with PBEsol, and then, with r²SCAN+rVV10, the best at each charge that the defect held. A relaxation stops, often at its first step in the second functional, once it is predicted to gain under 4 meV more in the first or 8 meV in the second, and that gain is counted. One that runs out of steps may have up to 50 meV left. The size correction (after Kumagai and Oba) uses a static permittivity of 15.5 to 17.1 by axis, from our DFT code's perturbation theory with r²SCAN. That functional gives this crystal a direct gap of only 0.24 eV, so the permittivity is a rough one, from a coarse k-mesh that avoids the points of high symmetry.", "VASP then ran HSE06 on five of the defect's structures and on the perfect cell, with the atoms held. Those are the states that were stable in r²SCAN or might become so, and the hybrid hasn't tested any other charge. The valence-band top is the perfect cell's highest level, moved by r²SCAN's step from its k-point to the true top, and the gap of 0.5 eV is HSE06's by our DFT code.", "A carrier is widely spread in the hybrid. In so small a cell its exchange with itself and the size correction then make its level too deep, so that isn't settled.", "A charge of +1 isn't counted, since its last carriers are probably the band's own, which only so small a cell holds near the defect.", "As the Fermi level rises through the gap, the defect's charge seems to go from +1 to 0, then −1. (+1/0) isn't settled, and came out 0.13 eV above the valence-band top and 0.36 eV below the conduction-band bottom. (0/−1) isn't settled, and came out 0.47 eV above the valence-band top and 0.02 eV below the conduction-band bottom.", "Counting from the valence-band top, the study from r²SCAN+rVV10's energies, in the same gap, has (0/−1) at 0.29 eV.", "At a charge of −1, with one unpaired electron and 48% of the atoms' spin on three Ge, it has 4 In at 2.60 to 2.64 Å, where Se had 4 In at 2.74 Å. At a charge of 0, it has 4 In at 2.61 to 2.72 Å, where Se had 4 In at 2.74 Å. At a charge of +1, with one unpaired electron and 43% of the atoms' spin on three Ge, it has 4 In at 2.66 to 2.71 Å, where Se had 4 In at 2.74 Å.", "At a charge of +1 and 0 a carrier has a wide orbital, which in so small a cell gains up to 0.09 eV too much by exchange with itself, so it may be bound that much less.", "In r²SCAN another spin lay about as low at a charge of 0. The hybrid wasn't run with that spin, so such a charge may be more stable than it seems here.", "The remaining notes are on the crystal's structure and ground state.", "In r²SCAN+rVV10, a gap as narrow as this crystal's is often half the real one, or less."]}, "run_times": {"this_property": ["Our DFT code, r²SCAN single point, 2 runs (8 atoms): 6 s (36 k-points) and 12 s (200 k-points) on 4 vCPUs (AMD EPYC).", "Our DFT code, r²SCAN single point with band energies, 4 runs (8 atoms): from 7 s (75 k-points, bands at 4 k-points) to 19 s (5×5×5 k-mesh, bands at 70 k-points) on 4 vCPUs, summing to 47 s.", "Our DFT code, HSE06 single point with band energies, 2 runs (8 atoms, 75 k-points): 56 s (bands at 1 k-point) and 68 s (bands at 3 k-points) on 16 vCPUs (AMD EPYC).", "Our DFT code, r²SCAN DFPT permittivity and Born charges with their ground state (8 atoms, 32 k-points): 7.5 min on 4 vCPUs (Intel Xeon 6975P-C).", "Our DFT code, r²SCAN DFPT Γ-point phonons with their ground state (8 atoms, 32 k-points): 12 min on 4 vCPUs (Intel Xeon 6975P-C).", "pydefect, finite-size charge corrections, 21 runs: 2 to 4 s each on 4 vCPUs, summing to 50 s.", "Its runs, timed or not, include those on the perfect crystal, and the semilocal search for the defect's structures."]}}